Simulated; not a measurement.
{"material": "amorphous Ta₄₈Bi₂₉Ge₁₂La₁₁ oxide", "family": "optical oxide films and glasses", "design": {"base": "Ta", "second": "Bi", "second_percent": 29, "third": "Ge", "third_percent": 12, "fourth": "La", "fourth_percent": 11}, "nominal_atomic_percent": {"Bi": 9.54, "Ge": 3.95, "La": 3.62, "O": 67.11, "Ta": 15.79}, "method": "One cell of this glass, which learned potentials quenched from the melt and DFT then relaxed. One cell's values scatter about the glass's. Springs kept the hot anions from pairing. So fast a quench leaves more disorder than a real glass has, and the composition may really crystallise or unmix. VASP then calculated the cells in r²SCAN+rVV10 at one k-point, without spin. A cell counts as relaxed if no force is over 0.15 eV/Å. A learned potential proposes how the ions follow a strain or a field, and directions in which it slides are pinned. That can leave one cell's modulus a fifth too high. The moduli are Voigt's averages, an upper bound. Neighbours are counted within 1.32 times the cation's usual distance to its three nearest anions, and their means are over the cations. The mean bond length averages each kind of bond's median. The formation energy is from the elements' crystals and molecules, whose runs had their own cutoff and k-meshes, with no correction. ε∞ and the Born charges are plain r²SCAN's. ε∞ and the Born charges are from our DFT code, by perturbation theory on a 3×3×3 mesh, and the ions' part of κ from its r²SCAN+rVV10 forces at one k-point. For the charges and the ions' part, our DFT code first relaxed each cell's atoms and volume again, in r²SCAN+rVV10. ε∞, the other values and any relaxed structure shown are of the cells as VASP had relaxed them. The spectrum is VASP's r²SCAN+U, with a U of 3 eV on La's 4f shell, in Dudarev's form. It is of independent electrons on a 2×2×2 mesh, with the empty bands raised by HSE06's shift from r²SCAN+U's levels. Tauc's line is fitted where α is 30,000 to 200,000 per cm, and no gap is given where it ends well below the cells' lowest transitions. The index is at 633 nm, from our DFT code's ε∞, with that spectrum's dispersion.", "check_against_measurements": {"summary": "Against measurements on dense films and bulk glasses of oxides and oxynitrides, this method's mean error, and its root-mean-square error in a change, were: density 1% low and 5% (45 cases); Young's modulus 18% low and 21% (29 cases); index 1% high and 3% (34 cases); dielectric constant κ 3% low and 37% (76 cases); Tauc gap 13% low and 23% (31 cases, and 1 with no value). Over amorphous materials of all sorts, they were 1% high and 2% for 50 bond lengths, and 1% high and 13% for 53 coordination numbers. No formation energy or thermal conductivity was compared. Those cases had ε∞, the Born charges and the forces from VASP, so the index and κ with our DFT code's haven't been compared with measurements. Those cases had no U on La, so the Tauc gap and the index with it haven't been compared with measurements.", "properties": {"density": {"bar": "met", "least_change_taken_as_resolved": "12%"}, "Young's modulus": {"bar": "missed, with an error in a change of 21% (23% among films), against a bar of 11% and 64% for predicting no change", "least_change_taken_as_resolved": "26%"}, "refractive index": {"bar": "missed, with an error in a change of 4.1% among films, against a bar of 3.5% and 19% for predicting no change", "least_change_taken_as_resolved": "7%"}, "dielectric constant κ": {"bar": "missed, with an error in a change of 37% (45% among films), against a bar of 15% and 90% for predicting no change", "least_change_taken_as_resolved": "57%"}, "Tauc gap": {"bar": "missed, with an error in a change of 23%, against a bar of 9% and 39% for predicting no change", "least_change_taken_as_resolved": "26%"}, "mean bond length": {"bar": "missed, with an error in a change of 2.7% among films, against a bar of 2% and 22% for predicting no change", "least_change_taken_as_resolved": "4%"}, "mean coordination number": {"bar": "missed, with an error in a change of 13% (15% among films), against a bar of 10% and 69% for predicting no change", "least_change_taken_as_resolved": "17%"}}}, "atoms_in_the_cell": {"Bi": 10, "Ge": 4, "La": 4, "O": 69, "Ta": 16}, "density_g_per_cm3": 7.53, "youngs_modulus_gpa": 77.413, "mean_coordination": 5.647, "mean_bond_length_angstrom": 2.129, "formation_energy_ev_per_atom": -2.575, "static_dielectric_constant": 21.074, "refractive_index": 2.139, "tauc_gap_ev": 4.428, "bulk_modulus_gpa": 60.87, "shear_modulus_gpa": 30.051, "electronic_dielectric_constant": 4.381, "hse06_gap_between_levels_at_gamma_ev": 4.503, "failures": [], "structure_from_the_learned_potential": {"cubic_cell_side_angstrom": 11.656, "positions_angstrom": {"Bi": [[3.007, 0.222, 1.54], [6.146, 6.076, 5.206], [8.659, 2.698, 8.032], [0.854, 4.412, 7.101], [9.782, 10.957, 8.119], [8.969, 1.052, 11.483], [1.299, 6.522, 0.347], [9.337, 6.532, 2.176], [3.467, 3.961, 3.53], [6.836, 8.768, 10.596]], "Ge": [[6.574, 10.588, 2.982], [0.079, 1.196, 5.766], [1.063, 6.483, 3.623], [3.537, 3.999, 9.926]], "La": [[5.952, 2.251, 5.524], [4.201, 9.22, 6.172], [5.172, 0.619, 8.878], [0.901, 8.339, 8.582]], "O": [[6.623, 2.819, 3.309], [4.992, 10.092, 2.484], [9.27, 8.557, 1.088], [2.869, 9.562, 0.997], [9.201, 4.662, 3.384], [4.349, 7.702, 0.94], [0.503, 10.495, 3.332], [4.611, 1.949, 1.311], [4.076, 2.323, 7.303], [11.062, 4.065, 8.7], [4.985, 10.091, 10.608], [2.568, 7.265, 10.217], [1.663, 5.028, 4.379], [8.321, 9.308, 6.291], [10.646, 4.064, 5.954], [3.567, 4.932, 11.482], [7.965, 6.899, 9.522], [2.865, 0.45, 11.116], [0.031, 10.681, 9.055], [7.582, 2.393, 1.007], [10.107, 2.818, 11.137], [9.574, 10.946, 3.506], [6.542, 1.037, 10.716], [2.62, 0.372, 8.283], [9.152, 1.028, 9.226], [6.85, 1.621, 7.617], [2.275, 6.513, 7.74], [6.927, 6.587, 0.427], [0.628, 4.6, 11.563], [7.968, 3.907, 9.607], [7.341, 11.542, 1.727], [9.699, 7.811, 3.965], [7.376, 9.242, 3.704], [2.407, 7.102, 2.644], [9.168, 9.964, 10.295], [1.383, 11.63, 5.708], [1.262, 2.353, 6.495], [1.054, 1.087, 1.736], [4.417, 11.535, 6.346], [0.545, 1.527, 10.148], [10.934, 10.948, 0.782], [3.505, 1.935, 4.65], [7.01, 9.163, 8.537], [6.679, 0.311, 4.104], [4.534, 2.579, 10.195], [10.457, 1.001, 6.884], [11.527, 6.33, 2.306], [1.94, 3.711, 9.314], [4.793, 7.81, 4.082], [3.807, 8.773, 8.474], [4.473, 5.027, 8.888], [9.419, 5.51, 0.001], [7.844, 6.601, 6.643], [5.072, 7.366, 10.261], [11.582, 8.034, 11.008], [7.498, 4.165, 5.79], [5.0, 6.962, 6.858], [9.682, 1.474, 2.059], [1.911, 9.279, 6.62], [2.792, 9.542, 4.079], [2.074, 9.81, 10.179], [8.756, 1.968, 4.585], [6.183, 4.383, 11.434], [4.701, 4.444, 5.121], [10.829, 9.872, 5.674], [10.179, 8.061, 8.052], [4.953, 5.344, 2.284], [0.695, 7.734, 4.751], [11.407, 1.529, 4.117]], "Ta": [[7.895, 5.422, 10.716], [10.359, 9.38, 11.578], [0.92, 9.631, 5.026], [9.147, 9.439, 4.554], [7.823, 1.508, 2.863], [3.026, 1.191, 6.323], [8.348, 7.962, 7.727], [5.86, 2.446, 0.078], [1.609, 0.023, 9.762], [5.098, 5.925, 0.582], [9.122, 3.768, 4.944], [3.956, 6.844, 8.479], [11.193, 0.334, 2.578], [3.599, 8.873, 10.931], [3.746, 8.568, 2.759], [0.015, 3.348, 10.329]]}}, "structure_relaxed_by_dft": {"cubic_cell_side_angstrom": 11.521, "positions_angstrom": {"Bi": [[2.704, 0.328, 1.77], [6.035, 5.732, 4.039], [8.564, 2.3, 7.931], [0.568, 4.468, 7.185], [9.616, 10.49, 8.104], [8.513, 1.118, 11.416], [1.501, 6.471, 0.358], [9.37, 6.341, 1.83], [3.009, 3.847, 3.388], [7.084, 8.567, 10.576]], "Ge": [[6.294, 10.918, 3.284], [11.324, 1.566, 5.882], [1.04, 6.52, 3.6], [3.366, 4.052, 9.699]], "La": [[5.668, 2.707, 5.743], [4.298, 9.042, 5.878], [4.926, 0.549, 8.821], [1.255, 8.256, 8.425]], "O": [[6.402, 3.474, 3.417], [4.835, 10.221, 2.659], [9.381, 8.365, 0.844], [2.926, 9.374, 0.884], [9.093, 4.918, 3.576], [4.634, 7.726, 0.813], [0.668, 10.668, 3.249], [4.225, 2.073, 1.535], [3.888, 2.325, 7.303], [10.653, 3.946, 8.737], [5.263, 9.907, 10.293], [2.724, 7.213, 10.04], [1.352, 4.975, 4.36], [8.455, 8.272, 6.114], [10.557, 3.307, 5.975], [3.571, 4.982, 11.271], [8.034, 5.587, 8.709], [2.625, 0.494, 11.192], [11.413, 10.444, 9.395], [7.187, 2.631, 1.108], [10.188, 2.415, 11.424], [9.544, 10.602, 3.259], [6.054, 0.943, 10.88], [2.441, 0.412, 8.258], [8.801, 0.623, 9.164], [6.6, 1.479, 7.549], [2.535, 6.514, 7.426], [7.223, 6.271, 0.038], [0.771, 4.471, 0.193], [7.967, 2.942, 9.981], [7.181, 0.199, 2.03], [9.02, 7.732, 3.456], [7.069, 9.826, 4.424], [2.516, 6.933, 2.642], [8.993, 9.819, 10.209], [1.109, 0.138, 5.766], [1.193, 2.427, 6.702], [0.88, 1.432, 1.794], [4.181, 11.376, 6.264], [0.563, 1.769, 9.871], [10.862, 10.928, 0.76], [3.183, 2.065, 4.632], [7.569, 8.191, 8.592], [6.187, 0.945, 4.16], [4.136, 2.536, 10.16], [10.174, 0.844, 6.991], [11.487, 6.444, 2.178], [1.694, 4.099, 9.221], [4.956, 7.757, 3.753], [3.988, 8.671, 8.302], [4.477, 4.853, 8.629], [9.667, 4.972, 11.061], [9.614, 5.682, 6.427], [5.229, 7.16, 10.034], [0.183, 7.998, 10.862], [7.21, 4.55, 5.877], [5.261, 6.948, 6.612], [9.313, 1.619, 2.247], [1.959, 9.316, 6.451], [2.706, 9.312, 3.959], [2.328, 9.82, 9.923], [8.382, 2.389, 4.752], [6.025, 4.241, 10.979], [4.339, 4.698, 4.771], [10.58, 9.748, 5.513], [10.369, 7.773, 8.206], [5.165, 5.402, 1.997], [0.506, 7.812, 4.598], [11.064, 1.475, 4.176]], "Ta": [[7.966, 4.812, 10.369], [10.471, 9.375, 11.299], [0.892, 9.736, 4.925], [8.961, 9.263, 4.429], [7.522, 2.003, 3.03], [2.804, 1.161, 6.31], [8.815, 7.099, 7.532], [5.443, 2.456, 0.18], [1.449, 0.134, 9.785], [5.224, 5.91, 0.229], [8.972, 4.233, 5.25], [4.254, 6.727, 8.135], [10.901, 0.52, 2.561], [3.767, 8.781, 10.632], [3.737, 8.533, 2.553], [11.328, 3.47, 10.46]]}}, "run_times": ["r²SCAN response to a field in our DFT code, 8 runs (98 to 103 atoms): 41 to 62 s each on one H100.", "r²SCAN+rVV10 relaxation in our DFT code, 4 runs (98 to 103 atoms): 73 to 113 s each on 8 vCPUs (AMD EPYC).", "r²SCAN+rVV10 force constants in our DFT code, along moves proposed by the learned potential PET-MAD-S 1.6, 4 runs (98 to 103 atoms): 175 to 549 s each on 8 vCPUs (AMD EPYC, Intel Xeon)."]}